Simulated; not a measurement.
{"formula": "AgB2PO6", "space_group": "C2/c", "property": "lattice thermal conductivity", "of": {"temperature_K": 300}, "method": {"name": "the phonons' Boltzmann equation with three-phonon, four-phonon and isotope scattering, and wave-like tunnelling between branches, on forces from r²SCAN+rVV10", "program": "The DFT code, phono3py 4.13 and FourPhonon 1.3, with our own scripts for the force constants", "known_error": "In our tests near 300 K, some in PBEsol, crystals that were too anharmonic for this method or had imaginary modes came out at 0.3 to 4 times the measured value."}, "notes": ["The crystal is taken as perfectly ordered, and any mixing of its elements on one kind of site, as in a solid solution, would usually lower the conductivity, and greatly if their masses differ widely.", "Wavevectors q are in the reciprocal axes of the conventional cell.", "The remaining notes are on the crystal's structure and ground state.", "r²SCAN+rVV10 puts Cu's and Ag's filled d levels too high, so such a compound's gap is typically 0.8 to 1.5 eV too narrow, and can close."], "caution": "Some of these results are doubtful; see the notes after them.", "structure": {"cell": {"a": 9.995, "b": 10.351, "c": 4.627, "beta": 111.7}, "sites": [["Ag", "4e", 0, 0.0742, 0.25], ["B", "8f", 0.191, 0.4533, 0.0667], ["P", "4e", 0, 0.7258, 0.25], ["O", "8f", 0.0792, 0.3698, 0.032], ["O", "8f", 0.1097, 0.199, 0.6701], ["O", "8f", 0.2416, 0.4727, 0.8293]], "relaxed_in": "r²SCAN+rVV10", "starting_structure": "a calculated one from the Alexandria database"}, "values": {"conductivity_W_per_m_K": null}, "ground_state": {"method": "r²SCAN+rVV10", "program": "dft", "energy_above_hull_meV_per_atom": 105, "magnetic_order": "none"}, "notes_on_the_results": {"notes": ["The conductivity isn't settled, since the calculation gives its phonons a mean width of 11.8% of their frequencies, which is too wide for the method, whose limit is 8%. That width may be the method's error, since the crystal has stiff bonds, with phonons up to 1450 cm⁻¹, and where such bonds swing, as in a molecular ion, this method can overstate four-phonon scattering. Without four-phonon scattering, whose calculated rates are unsure once they are so high, the mean width would be 7.9%. The fitted force constants give no imaginary phonon.", "The solution itself came to 1.51 W/(m K), as a mean over directions. That and the figures below may be far off, and count as no values. In our tests, crystals that were too anharmonic mostly came out at 0.4 to 0.9 times their measured conductivities, but CuI at 4 times. The force constants were fitted to the forces in 70 randomly displaced supercells, with Born charges found by perturbation theory with r²SCAN.", "By direction, the solution came to 0.91 W/(m K) along a, 0.70 along b and 3.27 along c, and its principal values are 0.57, 0.70 and 3.27. The lowest lies 1° from the normal to b and c.", "The heat capacity is 2.21 MJ/(m³ K). In displacements as large as classical thermal motion's, the cubic forces are 14% of the harmonic ones. The strongest bonds set that figure, which says little of a loosely held atom. Over all the modes, most of which carry little heat, the phonons' widths are on average 11.8% of their frequencies, and would be 7.9% without four-phonon scattering. Four-phonon collisions make 19% of the scattering of those that carry the heat.", "Half of the heat is carried by phonons below 275 cm⁻¹, and nine tenths below 756, in a spectrum that reaches 1450 and whose widest gap runs from 851 to 930. Half is carried by free paths of over 2.4 nm, in modes that hold 3.7% of the heat capacity. Half is carried by phonons that are faster than 3.7 km/s, and half by those that live longer than 0.62 ps. These medians follow whichever modes still carry the heat, so more scattering can raise them. Those figures are of the mean over directions. In the worst one, half of the heat is carried by modes that hold 1.4% of the heat capacity, and the carriers' velocities have a median component that way of 1.2 km/s, and their lifetimes a median of 0.65 ps. In the best, those are 3.0%, 4.2 km/s and 0.62 ps.", "By frequency, in steps of 100 cm⁻¹ from zero, the shares of the heat are 15, 22, 14, 17, 7, 5, 4, 11, 1 and 1%, with 4% above 1000. By branch, counted from the lowest at each wavevector, the first 6 carry 4, 4, 2, 2, 2 and 1%, and the other 54 together 86%.", "These are the 8 modes with the largest shares of the heat on this mesh of 450 wavevectors, each with its number of equivalent wavevectors, its frequency, speed and lifetime, and their joint share: branch 3 at q = (0, 1/5, 0), ×2, 31 cm⁻¹, 4.6 km/s, 3.6 ps, 1.0%; branch 1 at q = (0, 0, 1/9), ×2, 22 cm⁻¹, 2.4 km/s, 10 ps, 1.0%; branch 2 at q = (1/5, 1/5, 0), ×4, 24 cm⁻¹, 2.4 km/s, 6.7 ps, 0.9%; branch 2 at q = (1/5, 0, 0), ×2, 15 cm⁻¹, 2.1 km/s, 14 ps, 0.9%; branch 15 at q = (0, 1/5, 1/9), ×4, 167 cm⁻¹, 7.7 km/s, 0.75 ps, 0.7%; branch 15 at q = (0, 2/5, 1/9), ×4, 167 cm⁻¹, 7.3 km/s, 0.70 ps, 0.6%; branch 15 at q = (1/5, 1/5, 1/9), ×4, 169 cm⁻¹, 6.9 km/s, 0.72 ps, 0.6%; branch 15 at q = (1/5, 1/5, −1/9), ×4, 170 cm⁻¹, 6.8 km/s, 0.74 ps, 0.6%. The modes nearest Γ also stand for the longer waves that the mesh misses, so their shares, and those of the lowest frequencies, depend on the mesh. The four-phonon rates are sampled at random, so the lifetime and share of a mode that is scattered mostly that way can be far off.", "It would be 19% higher without four-phonon scattering, 1% higher with one isotope of each element, and the same by relaxation times. Tunnelling between modes gives 32% of it, or 0.48 W/(m K), which is left out of the shares of the heat above. Our own correction for the longest sound waves, which phono3py's mesh samples poorly, gives 2% of the conductivity. In grains of 100 nm, whose walls scatter every phonon, it is 1.48 W/(m K), or 98% as much. That includes 0.48 W/(m K) of tunnelling, which was calculated again with the walls' scattering added to the modes' widths. Of the heat in those grains, tunnelling aside, half is carried below 277 cm⁻¹ and nine tenths below 757, and the lowest three branches carry 9%. With tunnelling, the conductivity within such a grain is 0.90 W/(m K) along a, 0.69 along b and 3.20 along c. Tunnelling isn't calculated again for the mean values without four-phonon scattering and with one isotope of each element, but is held at 0.48 W/(m K).", "By the fitted force constants, the lowest optical mode at Γ is 38 cm⁻¹, moving the atoms mostly along a, with 91% of its kinetic energy on Ag; and the lowest mode of the waves that double the cell, at q = (1, 0, 1/2), is 18 cm⁻¹, with 85% of its kinetic energy on Ag and 10% on O. Under 40 cm⁻¹ the fit can be off by tens of cm⁻¹, and can hide a weak instability. A mode can be low because its atoms are heavy, so these shares needn't show which atom is held most loosely.", "At 300 K its phonons are strongly damped. Heat then also shifts their frequencies, which is left out, and can change the value by a third or more. The widths and the four-phonon share may be too high, and the conductivity too low, since the crystal has stiff bonds, with phonons up to 1450 cm⁻¹, and where such bonds swing, as in a molecular ion, this method can overstate four-phonon scattering.", "Its harmonic spectrum, by frozen waves, leaves it unsettled whether any mode is imaginary. The lowest came out at 5i cm⁻¹ at q = (2/5, 0, −2/5)."]}, "run_times": {"this_property": ["Drawing of randomly displaced supercells: 3 s on 4 vCPUs (AMD EPYC).", "r²SCAN+rVV10 single point, 74 runs: from 6 s (60 atoms, 2×2×2 k-mesh) to 20 s (100 atoms, 2×2×2 k-mesh) on 16 vCPUs, summing to 12 min.", "r²SCAN DFPT permittivity and Born charges with their ground state (20 atoms, 81 k-points, further k-points of its own for the field's response): 14 s on 16 vCPUs (AMD EPYC).", "phono3py and FourPhonon, phonon Boltzmann transport with three-phonon scattering and randomly sampled four-phonon processes, after a fit of force constants to given forces (20 atoms, 450 three-phonon q-points): 7.8 min on 16 vCPUs (Intel Xeon).", "Together these used 5.5 vCPU-hours."]}}